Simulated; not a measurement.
{"formula": "Ag2MnTe3", "space_group": "C2/c", "property": "magnetic ground state among collinear orders", "method": {"name": "r²SCAN+rVV10", "program": "dft", "known_error": "On metals of V to Ni other than oxides and halides in our tests, it told rightly whether a magnet has a net moment or is an antiferromagnet in 82 of 96, made strong magnets' net moments 14% too large on average, and gave moments to 13 of 22 that have no magnetic order. Its competing phases and elements may have used any of our builds. Put on one zero, their energies agreed within 0.13 meV per atom in nine of ten, but about one magnetic run in fifty ended in another state."}, "notes": ["The moments are spins alone, and a site's is that within a sphere whose radius is about 0.4 of its atom's shortest bond.", "A label such as Te1 counts that element's sites, in the structure's order.", "The values with spin–orbit coupling rest on a further run, with no atom moved and the spins started along c. All the others leave it out.", "The polarisation is averaged over about 0.1 eV.", "Moments that are too large can reverse the polarisation's sign, as they do in iron.", "In our tests, without rVV10, r²SCAN made most magnetic metals' net moments too large, a few by over half. A weak moment can be several times too large, and even a large one may not be real."], "caution": "Some of these results are doubtful; see the notes after them.", "values": {"magnetic_order": "ferromagnetic", "kind_of_order_is_decided_in_this_method": true, "net_moment_μB_per_formula_unit": 3.52, "magnetisation_T": 0.27, "site_moments_μB": {"Mn": 3.95, "Te1": -0.07, "Te2": -0.16}, "spin_polarisation_at_fermi_level_percent": 66, "with_spin_orbit": {"sizes_of_spin_moments_μB": {"Mn": 3.96, "Te": 0.13}, "net_spin_moment_μB_per_formula_unit": 3.54}, "without_it_on_the_same_k_points": {"sizes_of_spin_moments_μB": {"Mn": 3.95, "Te": 0.13}, "net_spin_moment_μB_per_formula_unit": 3.53}, "list_of_orders": [{"order": "parallel spins", "energy_meV_per_magnetic_atom": 0}, {"order": "spins opposed in none of the Mn–Mn pairs at 3.99 Å and 1/4 at 6.63 Å", "energy_meV_per_magnetic_atom": 8.2}, {"order": "spins opposed in none of the Mn–Mn pairs at 3.99 Å and 3/4 at 6.63 Å", "energy_meV_per_magnetic_atom": 12.7}, {"order": "spins opposed in half of the Mn–Mn pairs at 3.99 Å and half at 6.63 Å", "energy_meV_per_magnetic_atom": 21}, {"order": "spins opposed in all of the Mn–Mn pairs at 3.99 Å and half at 6.63 Å", "energy_meV_per_magnetic_atom": 30}]}, "structure": {"cell": {"a": 11.883, "b": 7.107, "c": 7.316, "beta": 101.33}, "sites": [["Ag", "8f", 0.164, 0.1502, 0.5652], ["Mn", "4e", 0, 0.6116, 0.25], ["Te", "4e", 0, 1.0032, 0.25], ["Te", "8f", 0.1563, 0.4481, 0.0719]], "relaxed_in": "r²SCAN+rVV10", "starting_structure": "a calculated one from the Alexandria database"}, "ground_state": {"method": "r²SCAN+rVV10", "program": "dft", "energy_above_hull_meV_per_atom": 62}, "notes_on_the_results": {"notes": ["By their coarse meshes of k-points, the list's energies can be several meV off.", "The crystal's relaxation moved far from the starting structure.", "This is the lowest state found from 16 collinear starts. The list's distances and energies, per Mn, are from rougher runs with fewer k-points, on the structure relaxed from parallel spins. With the two compared states relaxed and with the full k-points, the best other state of short period (spins opposed in none of the pairs at 3.99 Å and 3/4 at 6.63 Å) lies 9.4 meV per Mn higher. An order that turns over less often, as with two layers up and two down, or unevenly, as with one spin in four, lies closer to parallel spins, at +4.4 meV per Mn with the full k-points, but isn't counted as the best other state. The list leaves out further states, from +34 up."]}}